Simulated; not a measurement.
{"material": "amorphous SiO₂/largely crystalline HfO₂ with an oxide layer of 75% Al and 25% Li", "family": "dipole layers between amorphous silica and largely crystalline hafnia", "design": {"dopant": "Al", "codopant": "Li", "share": 25}, "added_cations_1e14_per_cm2": {"Al": 5.44, "Li": 1.81}, "method": "Learned potentials made this structure. NEP89 quenched the two films, and PET-MAD relaxed them, and then, with every mass set to 25 u, melted the middle of the stack at 5000 K, held it at 3200 K for 4.5 ps, cooled it to 1400 K in 9 ps and then to 100 K, and relaxed it. r²SCAN at 500 eV (PAW, Γ point, dipole correction) then relaxed it for up to 12 steps, towards 0.12 eV/Å. Atoms tagged 0 stayed where the potentials put them, and those tagged 2 moved as one body. The undoped stacks' and crystalline oxides' values were calculated beforehand in the DFT code, with the same PAW files. A threshold shift is the vacuum step of a blank, which is the same stack with a layer of HfO₂, less this stack's.", "check_against_measurements": "This method missed its check: for six elements, differences between mean shifts were 0.32 V off, where 0.25 was allowed and predicting no change gives 0.44. That supports a large change's direction, and not its size. The other quantities are unchecked. Measured with Al alone, in other stacks: +40 mV for each 10¹⁴/cm² (Suarez-Segovia et al., IEEE Electron Device Letters), and +0.12 V for 0.56 nm of its oxide (Zheng et al., IEEE Transactions on Electron Devices, 2022). No measured shift was compared for Li.", "limits": "There is no silicon channel, gate metal or fixed charge, and the layer was put at the interface by hand. The potentials have no explicit long-range electrostatics. PET-MAD's energies favour large dipoles more than r²SCAN's do, so it probably exaggerates differences between layers. The slab's free faces can set its gap. The melt's height is fixed by an assumed volume for each oxide, which the added thickness mostly repeats.", "note": "This is one small glass. Its step scatters from glass to glass by 0.6 to 1.2 V, depending on the layer, so only the mean of many is a prediction. A state's shares are as the DFT code divides it among the atoms, and another division would give other shares.", "zero_of_the_shifts": "The blank only adds HfO₂ to HfO₂, which should shift nothing, yet its vacuum step lies 0.26 ± 0.05 V from that of the stack with no layer, for an unknown cause. So the zero of these shifts is unsure by about that much, and those from the blank were mostly more negative than the measured ones.", "threshold_shift_of_all_cells_V": {"mean": -0.305, "standard_error": 0.081, "cells": 128, "mean_from_the_stack_with_no_layer": -0.041}, "r2SCAN": {"vacuum_step_hafnia_less_silica_eV": -1.815, "slab_gap_eV": 4.037, "highest_filled_state_shares": {"O": 0.95, "Si": 0.02, "Hf": 0.0, "Al": 0.02, "Li": 0.0}, "lowest_empty_state_shares": {"O": 0.39, "Si": 0.0, "Hf": 0.61, "Al": 0.0, "Li": 0.0}, "threshold_shift_V": -0.007, "largest_force_left_eV_per_angstrom": 0.896, "dopants": {"Al": {"effective_coordination_number": 4.33, "oxygen_bond_angstrom": 1.805, "share_of_its_oxygens_on_Si": 0.5, "share_of_its_oxygens_on_Hf": 0.55}, "Li": {"effective_coordination_number": 2.51, "oxygen_bond_angstrom": 1.959, "share_of_its_oxygens_on_Si": 0.5, "share_of_its_oxygens_on_Hf": 0.5}}, "Si_O_Si_bridges": 42, "oxygens_on_one_Si": 12, "O_O_bonds": 0}, "structure_from_the_learned_potentials": {"cell_angstrom": [10.5, 10.5, 28.0], "elements": "O O Si O O O O O O Si Si Si Si O O Si O Si O O O Si Si O O Si O O Si O O O O Si O Si Si O O Si O O O O O O O O Si O O O Si O O O O Si Si Si Si O Si Si O O O O O Si O O Hf O O Hf O Hf Hf O O O Hf Hf O O Hf O Hf O Hf O O O Hf O Hf O O O O O Hf O O O O O O O O O O O O O O O O Hf O O Hf Hf O O O Hf O O Hf Hf O O O Hf O O Hf Hf O Hf Hf Hf O O Al Al Al O O Al O O O Li O Al Li Al O O", "tags": "110010010100100011101110111010101001111001101001011001010110000100111010212121212121211122222212111112212222111211112111111211222211222212212122111111111111111111", "positions_angstrom": [[3.312, 0.089, 11.173], [4.728, 8.35, 9.892], [0.344, 5.976, 6.164], [9.718, 9.804, 5.352], [6.701, 4.015, 10.253], [4.152, 6.838, 7.85], [7.251, 0.693, 5.236], [0.864, 4.458, 12.104], [0.529, 8.757, 7.471], [7.018, 0.184, 11.318], [0.458, 9.596, 8.843], [3.5, 6.407, 6.423], [4.501, 5.582, 12.12], [6.832, 5.11, 6.714], [0.654, 3.058, 7.895], [5.507, 4.121, 6.582], [6.823, 0.11, 9.699], [9.691, 9.591, 11.401], [7.992, 5.829, 8.988], [6.113, 8.684, 7.856], [2.159, 2.14, 9.924], [5.177, 3.758, 9.761], [7.596, 5.371, 10.464], [4.323, 5.068, 5.966], [0.695, 10.227, 11.748], [2.114, 9.475, 11.206], [3.2, 5.338, 12.956], [5.189, 3.599, 8.09], [0.724, 2.129, 9.202], [5.562, 2.706, 5.71], [8.133, 6.279, 13.793], [8.28, 10.356, 7.44], [6.468, 1.217, 12.457], [6.818, 10.139, 8.123], [4.544, 0.043, 5.32], [3.245, 1.708, 11.021], [3.329, 2.578, 13.978], [6.371, 9.242, 11.8], [9.718, 9.196, 9.816], [5.759, 1.071, 5.873], [3.595, 9.379, 7.47], [4.728, 7.213, 12.193], [9.482, 2.794, 12.812], [9.48, 6.137, 7.093], [2.752, 2.102, 12.551], [8.721, 3.647, 7.444], [3.735, 7.748, 5.461], [1.778, 9.101, 9.674], [0.486, 8.895, 5.836], [10.188, 2.728, 10.292], [6.857, 6.772, 10.901], [1.92, 6.02, 6.641], [4.563, 8.34, 8.274], [5.902, 5.08, 12.83], [1.916, 9.595, 5.392], [4.406, 4.983, 10.574], [0.292, 7.362, 5.267], [5.713, 7.912, 11.125], [6.873, 5.358, 14.104], [8.717, 0.44, 5.968], [3.476, 9.358, 5.842], [0.119, 4.393, 5.685], [10.071, 3.192, 6.679], [10.027, 3.726, 11.607], [9.642, 1.796, 5.966], [0.574, 0.648, 8.467], [2.356, 8.224, 12.144], [4.612, 2.386, 10.469], [2.373, 3.678, 14.728], [8.234, 5.179, 7.581], [8.614, 0.275, 11.567], [5.866, 0.78, 7.47], [6.549, 5.704, 21.237], [8.318, 0.696, 17.357], [4.801, 6.817, 20.946], [3.022, 6.65, 16.534], [6.548, 4.331, 22.709], [4.904, 4.325, 18.513], [1.302, 3.04, 22.337], [6.91, 8.492, 17.715], [3.051, 4.331, 22.708], [6.38, 0.183, 19.053], [8.301, 8.29, 22.333], [2.887, 10.101, 16.053], [1.303, 9.545, 20.75], [6.101, 6.028, 15.382], [8.287, 4.625, 18.517], [9.95, 8.418, 18.238], [3.049, 5.704, 21.235], [3.05, 9.581, 22.709], [10.05, 0.457, 21.233], [10.05, 4.333, 22.71], [3.051, 1.89, 22.764], [6.551, 7.14, 22.762], [1.117, 4.502, 18.662], [1.302, 4.295, 20.753], [10.2, 6.355, 15.893], [4.885, 10.123, 16.811], [9.764, 2.288, 15.557], [2.087, 9.656, 14.359], [7.064, 8.731, 14.607], [8.299, 4.295, 20.754], [8.301, 3.04, 22.337], [10.436, 4.867, 14.577], [10.051, 1.892, 22.761], [3.05, 7.14, 22.76], [4.801, 1.569, 20.946], [10.051, 7.143, 22.761], [1.613, 2.966, 17.44], [1.827, 6.643, 14.705], [9.313, 8.453, 12.428], [8.299, 9.545, 20.749], [8.682, 5.516, 16.82], [10.012, 5.623, 19.21], [3.861, 4.766, 16.76], [4.572, 7.438, 17.673], [8.3, 6.82, 20.945], [3.062, 5.193, 19.143], [6.48, 5.506, 19.096], [6.299, 1.416, 17.195], [1.224, 0.289, 17.021], [9.825, 3.232, 18.505], [1.124, 9.448, 18.605], [6.55, 0.454, 21.236], [4.835, 3.006, 13.872], [10.153, 0.35, 19.124], [10.05, 9.583, 22.703], [1.302, 8.29, 22.333], [4.8, 9.542, 20.752], [1.302, 1.572, 20.946], [8.378, 9.58, 18.561], [10.232, 1.701, 17.31], [4.801, 4.293, 20.751], [6.551, 1.89, 22.763], [6.551, 9.581, 22.708], [4.801, 8.288, 22.335], [4.442, 2.485, 17.626], [8.3, 1.571, 20.945], [3.05, 0.454, 21.237], [5.952, 7.9, 15.988], [1.3, 6.82, 20.944], [4.884, 9.234, 18.657], [10.05, 5.705, 21.237], [4.801, 3.039, 22.335], [3.978, 8.059, 15.143], [6.515, 1.357, 15.245], [6.432, 2.386, 13.82], [9.338, 3.478, 14.388], [2.631, 8.023, 13.835], [6.83, 3.221, 17.972], [3.233, 1.553, 15.319], [1.593, 4.99, 13.638], [1.24, 5.897, 17.184], [9.709, 8.058, 15.183], [2.193, 8.444, 17.158], [0.808, 0.332, 13.569], [7.497, 3.804, 14.342], [8.535, 7.978, 13.9], [6.477, 10.333, 13.991], [3.088, 3.089, 16.475], [8.894, 4.889, 11.27], [3.123, 10.172, 19.035]]}, "structure_after_r2SCAN": {"cell_angstrom": [10.5, 10.5, 28.0], "elements": "O O Si O O O O O O Si Si Si Si O O Si O Si O O O Si Si O O Si O O Si O O O O Si O Si Si O O Si O O O O O O O O Si O O O Si O O O O Si Si Si Si O Si Si O O O O O Si O O Hf O O Hf O Hf Hf O O O Hf Hf O O Hf O Hf O Hf O O O Hf O Hf O O O O O Hf O O O O O O O O O O O O O O O O Hf O O Hf Hf O O O Hf O O Hf Hf O O O Hf O O Hf Hf O Hf Hf Hf O O Al Al Al O O Al O O O Li O Al Li Al O O", "tags": "110010010100100011101110111010101001111001101001011001010110000100111010212121212121211122222212111112212222111211112111111211222211222212212122111111111111111111", "positions_angstrom": [[3.263, -0.047, 11.188], [4.728, 8.267, 9.897], [0.344, 5.976, 6.164], [9.718, 9.804, 5.352], [6.65, 3.978, 10.254], [4.152, 6.838, 7.85], [7.251, 0.693, 5.236], [0.794, 4.288, 12.146], [0.529, 8.757, 7.471], [6.998, 0.058, 11.303], [0.458, 9.596, 8.843], [3.5, 6.407, 6.423], [4.375, 5.427, 12.09], [6.832, 5.11, 6.714], [0.654, 3.058, 7.895], [5.507, 4.121, 6.582], [6.825, 0.054, 9.699], [9.637, 9.389, 11.382], [7.927, 5.836, 8.967], [6.113, 8.684, 7.856], [2.23, 2.062, 9.801], [5.148, 3.654, 9.745], [7.591, 5.298, 10.427], [4.323, 5.068, 5.966], [0.64, 9.926, 11.836], [2.084, 9.296, 11.218], [3.018, 5.504, 12.986], [5.189, 3.599, 8.09], [0.756, 2.105, 9.173], [5.562, 2.706, 5.71], [7.928, 5.844, 13.565], [8.28, 10.356, 7.44], [6.363, 1.079, 12.372], [6.818, 10.139, 8.123], [4.544, 0.043, 5.32], [3.276, 1.557, 10.897], [3.188, 2.193, 13.888], [6.342, 9.114, 11.793], [9.696, 9.144, 9.777], [5.759, 1.071, 5.873], [3.595, 9.379, 7.47], [4.753, 7.028, 12.187], [9.276, 2.696, 12.695], [9.48, 6.137, 7.093], [2.791, 2.095, 12.354], [8.721, 3.647, 7.444], [3.735, 7.748, 5.461], [1.763, 9.081, 9.653], [0.486, 8.895, 5.836], [10.22, 2.614, 10.284], [6.854, 6.661, 10.948], [1.92, 6.02, 6.641], [4.563, 8.34, 8.274], [5.628, 4.699, 12.826], [1.916, 9.595, 5.392], [4.248, 4.791, 10.583], [0.292, 7.362, 5.267], [5.694, 7.784, 11.114], [6.707, 4.935, 14.026], [8.717, 0.44, 5.968], [3.476, 9.358, 5.842], [0.119, 4.393, 5.685], [10.071, 3.192, 6.679], [9.961, 3.606, 11.573], [9.642, 1.796, 5.966], [0.574, 0.648, 8.467], [2.391, 7.948, 11.964], [4.666, 2.21, 10.357], [2.244, 3.304, 14.626], [8.234, 5.179, 7.581], [8.577, 0.081, 11.633], [5.866, 0.78, 7.47], [6.372, 4.986, 21.079], [8.166, 0.044, 17.182], [4.623, 6.099, 20.788], [2.921, 6.084, 16.441], [6.37, 3.613, 22.551], [4.753, 3.663, 18.376], [1.124, 2.322, 22.179], [6.761, 7.886, 17.585], [2.874, 3.613, 22.55], [6.227, -0.449, 18.905], [8.123, 7.572, 22.175], [2.728, 9.531, 15.836], [1.126, 8.827, 20.592], [5.988, 5.56, 15.339], [8.122, 4.016, 18.331], [9.824, 7.776, 17.94], [2.872, 4.986, 21.076], [2.872, 8.863, 22.551], [9.873, -0.261, 21.075], [9.873, 3.615, 22.552], [2.873, 1.172, 22.605], [6.373, 6.422, 22.604], [0.96, 3.862, 18.504], [1.124, 3.577, 20.595], [10.075, 6.018, 15.984], [4.743, 9.52, 16.637], [9.527, 1.774, 15.386], [1.964, 8.895, 14.254], [6.919, 8.257, 14.469], [8.121, 3.577, 20.596], [8.123, 2.322, 22.178], [10.261, 4.468, 14.673], [9.873, 1.174, 22.603], [2.872, 6.422, 22.601], [4.623, 0.851, 20.788], [9.873, 6.425, 22.603], [1.447, 2.36, 17.26], [1.587, 6.2, 14.746], [9.213, 8.224, 12.38], [8.121, 8.827, 20.591], [8.519, 5.025, 16.712], [9.84, 4.963, 19.06], [3.735, 4.18, 16.652], [4.422, 6.866, 17.597], [8.122, 6.102, 20.787], [2.906, 4.501, 19.016], [6.314, 4.845, 18.953], [6.151, 0.8, 17.057], [1.025, -0.322, 16.798], [9.642, 2.602, 18.31], [0.978, 8.861, 18.421], [6.372, -0.264, 21.078], [4.695, 2.613, 14.094], [9.978, -0.312, 18.96], [9.872, 8.865, 22.544], [1.124, 7.572, 22.175], [4.622, 8.824, 20.594], [1.124, 0.854, 20.788], [8.237, 8.932, 18.391], [10.035, 1.098, 17.1], [4.624, 3.575, 20.593], [6.374, 1.172, 22.604], [6.373, 8.863, 22.55], [4.623, 7.57, 22.177], [4.278, 1.844, 17.456], [8.123, 0.853, 20.787], [2.872, -0.264, 21.079], [5.8, 7.442, 15.839], [1.122, 6.102, 20.786], [4.69, 8.65, 18.508], [9.872, 4.987, 21.079], [4.624, 2.321, 22.177], [3.871, 7.428, 15.026], [6.408, 0.807, 15.129], [6.274, 2.003, 13.857], [9.169, 3.11, 14.344], [2.649, 7.255, 13.569], [6.674, 2.603, 17.782], [2.959, 1.039, 15.096], [1.394, 4.65, 13.728], [1.149, 5.366, 17.17], [9.553, 7.63, 15.041], [2.1, 7.9, 17.039], [0.241, -0.954, 13.881], [7.322, 3.406, 14.328], [8.389, 7.516, 13.75], [6.408, 9.871, 13.807], [2.948, 2.522, 16.343], [8.938, 4.814, 11.126], [2.94, 9.618, 18.92]]}, "run_times": ["melt and quench of 2 cells with the learned potential PET-MAD, 64 runs (162 atoms): 2,732 to 5,122 s each on 4 vCPUs (AMD EPYC, Intel Xeon).", "r²SCAN relaxation, 128 runs (162 atoms): 128 to 1,038 s each on 16 vCPUs (AMD EPYC, Intel Xeon).", "HSE06 single point, 4 runs (162 atoms): 562 to 957 s each on 16 vCPUs (AMD EPYC, Intel Xeon)."]}